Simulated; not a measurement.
{"formula": "Ti2Ni2Pt", "space_group": "P4/mbm", "property": "optical response and colour of a metal", "method": {"name": "r²SCAN", "program": "dft", "known_error": "In our tests on 21 metals, its reflectance near 633 nm missed the measured one by 4 percentage points in the median, but by 19 to 28 in copper, TiN and AuAl₂, and in an earlier test by 38 in VN."}, "notes": ["The spectrum is that of independent particles, without local fields or spin–orbit coupling. The free electrons' damping isn't calculated, but taken as 0.1 eV. The transitions between bands are smeared by 0.1 eV, and their lifetimes, which would smooth peaks and dips, are left out.", "A reflectance is a flat surface's at normal incidence, and the colour is that of its mirror reflection in daylight. They and ε are means over polarisations. The film is free-standing and has that mean ε, and the sunlight is AM1.5G. The sphere is far smaller than the wavelength, and a value for a range is a mean over photon energy. The dip is the lowest clear local minimum from 390 to 750 nm, and its place is only rough.", "The lowest plasmon is taken as the first energy at which ε₁ rises through zero with an ε₂ under 2, or under 5 if that zero is sharp. The strongest peak of energy loss can lie far higher. Over 8 eV ε₁ often grazes zero, so the plasmon can be many eV wide, and another zero could have counted. Its energy hasn't been tested against measurement."], "structure": {"cell": {"a": 6.779, "c": 2.911}, "sites": [["Ti", "4g", 0.1749, 0.6749, 0], ["Ni", "4h", 0.3746, 0.8746, 0.5], ["Pt", "2b", 0, 0, 0.5]], "relaxed_in": "r²SCAN", "starting_structure": "a calculated one from the Alexandria database"}, "values": {"unscreened_plasma_energy_of_free_electrons_eV": 3.32, "least_unscreened_plasma_energy_over_polarisations_eV": 2.31, "polarisation_of_plasmon_and_onset": "along c", "lowest_plasmon_eV": 11.54, "interband_onset_eV": null, "reflectance_percent": {"450 nm": 56, "550 nm": 52, "633 nm": 48, "650 nm": 49}, "permittivity_at_633_nm": {"ε1": 9.6, "ε2": 19}, "dip_in_reflectance": {"wavelength_nm": 630, "reflectance_percent": 48}, "interband_ε2": {"0.5 eV": 56, "0.75 eV": 49, "1 eV": 50, "1.25 eV": 30, "1.5 eV": 23, "2 eV": 20, "3 eV": 26, "5 eV": 8.4}, "colour_CIELAB": {"L*": 77, "a*": 0, "b*": -4, "C*": 4}, "sunlight_absorbed_by_an_opaque_piece_percent": 42, "daylight_through_a_10_nm_film_percent": 19, "width_of_hyperbolic_range_eV": 0.0, "absorption_of_a_small_sphere_in_water_um2_per_um3": {"400 to 700 nm": 9.1, "700 to 1350 nm": 4.4}, "mean_interband_ε2_from_800_to_2500_nm": 41}, "ground_state": {"method": "r²SCAN", "program": "dft", "energy_above_hull_meV_per_atom": 18, "magnetic_order": "none"}, "notes_on_the_results": {"notes": ["The free electrons' plasma energy is 3.32 eV (2.3 across c and 4.7 along c). The plasmon is given for light polarised along c, where the crystal conducts best. That polarisation's ε₁ first rises through zero at 1.86 eV, but with an ε₂ of 14 that is too damped to count as a plasmon. The lowest zero that is sharp, or has little loss, is the plasmon at 11.54 eV.", "Up to 8 eV, the mean ε₂ of the transitions between bands has a local peak of 29 at 2.8 eV. For light polarised along c, the ε₂ of the transitions between bands is already over 1 at 0.3 eV, the lowest energy that is looked at, so no onset is given. A clear window, in which it stays under 1 just above the plasmon, is looked for only where the plasmon lies under 5 eV.", "At 633 nm, depending on the polarisation, it reflects 51% across c and 43% along c, a contrast of 7 points by the unrounded values.", "Between 0.5 and 5 eV, a small sphere of it in water absorbs with its most prominent peak at 1.87 eV, where its cross-section for each volume is 8.7 μm² per μm³ and ε is 0.27 + 14i for the polarisation that absorbs most. By 5 eV that cross-section has risen further, to 59. The sphere's plasmon needs ε₁ near −3.5 and a small ε₂.", "From 0.3 eV, the lowest energy that is looked at, to 1.86 eV, ε₁ is negative for one polarisation and positive for another, and that is the widest of several such stretches. But to count as hyperbolic it has to be larger in size than ε₂ in both, and no such range is 0.05 eV wide. Within that stretch it comes nearest at 0.53 eV, where ε is 20 + 38i across c and −52 + 107i along c."]}, "run_times": {"this_property": ["r²SCAN single point with independent-particle optics (10 atoms, 450 k-points, 225-point k-mesh for the optics, 173 bands, k·p interpolation between the k-points): 2.0 min on 4 vCPUs (AMD EPYC)."]}}